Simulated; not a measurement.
{"formula": "CmB3O6", "space_group": "C2/c", "property": "refractive index and optical absorption", "method": {"name": "r²SCAN by independent particles, moved to HSE06's gap, without excitons, local fields, phonons or spin–orbit coupling", "program": "dft", "known_error": "We have no test on magnets, and in our tests on 54 other crystals with direct gaps over 1.2 eV, it missed the refractive index measured below the gap by 3% on average."}, "notes": ["In a magnet one shift for all transitions is crude, and those within an ion's own shell, which colour many such crystals, are missing. If p, d or f levels of Cm form a band edge, spin–orbit coupling mixes them, which can brighten a weak or forbidden transition, though not one that parity forbids, and can shrink the spread between polarisations. r²SCAN misplaces the f levels of Cm, so the transitions from or to them are unreliable.", "Spin–orbit coupling, which is left out, narrows the band gap by an estimated 0.62 eV, and may move the onsets by as much.", "The onsets share the error of HSE06's gap. We have no test on such magnets, and in our tests on four magnetic dioxides of actinides HSE06 missed the measured gap by 0.3 eV on average.", "Coordinates of k are in the reciprocal axes of the conventional cell.", "The remaining notes are on the crystal's structure and ground state.", "Nearly all the compounds of Cm from which the hull is built are copies of like elements' compounds, so a missing competing phase is likelier than usual.", "The gap in r²SCAN is typically 20 to 30% too narrow, by our tests.", "With spin–orbit coupling a gap in r²SCAN is usually too narrow, so it needn't be nearer the real one than the gap without.", "r²SCAN can choose the wrong magnetic order, or give one to a crystal that really has none."], "caution": "The crystal's structure or ground state is in some doubt; see the notes after the results.", "structure": {"cell": {"a": 9.788, "b": 8.096, "c": 6.351, "beta": 126.61}, "sites": [["Cm", "4e", 0, 0.2011, 0.25], ["B", "4e", 0, 0.7791, 0.25], ["B", "8f", 0.2256, 0.4335, 0.085], ["O", "8f", 0.1019, 0.3131, 0.9929], ["O", "8f", 0.1054, 0.112, 0.7115], ["O", "8f", 0.2005, 0.411, 0.5027]], "relaxed_in": "r²SCAN", "starting_structure": "a guess, made by putting other elements into another crystal's structure, with its cell estimated from like compounds, by learned potentials and a fit to DFT's volumes"}, "values": {"refractive_index_at_long_wavelengths": 1.73, "electronic_permittivity": 3.01, "refractive_index_at_589_nm": 1.75, "refractive_index_at_589_nm_by_polarisation": {"at 13° from c": 1.7, "at 49° from a": 1.76, "along b": 1.77}, "birefringence_at_long_wavelengths": 0.066, "birefringence_at_589_nm": 0.069, "abbe_number": 82, "onset_of_direct_absorption_at_1_per_μm_eV": 7.07, "onset_above_band_gap_eV": 0.19, "onset_of_direct_absorption_at_10_per_μm_eV": 8.42, "direct_absorption_at_589_nm_per_μm": 0, "efficiency_of_an_ideal_solar_cell_0.5_μm_thick_by_direct_absorption_percent": 0.0}, "ground_state": {"method": "r²SCAN", "program": "dft", "energy_above_hull_meV_per_atom": 16, "magnetic_order": "antiferromagnetic"}, "notes_on_the_results": {"notes": ["Every transition is moved up by 2.38 eV, which makes the least direct gap 6.92 eV, as in HSE06. The band gap in HSE06 is 6.88 eV, and without phonons nothing is absorbed between the two.", "The transition across r²SCAN's least direct gap, at the zone-boundary point k = (0, 1, 0), is weak: its Kane energy 2|p|²/m is 0.02 eV, as a mean over polarisations. That is summed over the 2 transitions within about 0.03 eV of the lowest. The first transition at that point whose mean Kane energy is 1 eV or more lies 3.05 eV higher.", "Some polarisation reaches 1 per μm at 6.99 eV, and at 7.14 eV all of them do, a spread of 0.14 eV. The first polarisation lies nearly perpendicular to the bc plane and the last at 20° from c, 76° apart.", "Up to 14 eV, the mean ε₂, smoothed by 0.1 eV, has peaks of 0.42 at 7.5 eV and 4.3 at 11.9 eV.", "The remaining notes are on the crystal's structure and ground state.", "The crystal lies 16 meV per atom above another structure of this formula, one built by analogy with a form of NdB₃O₆, in space group Pnma."]}, "run_times": {"this_property": ["HSE06 single point with band energies (20 atoms, 3×3×3 k-mesh, bands at 5 k-points, spin-polarised): 2.8 min on 16 vCPUs (Intel Xeon).", "r²SCAN single point with independent-particle optics, 2 runs (20 atoms, 6×6×6 k-mesh, spin-polarised): 1.7 min (1 k-point for the optics, 58 empty bands) and 14 min (74 empty bands, k·p interpolation between the k-points) on 16 vCPUs (Intel Xeon).", "Together these used 4.8 vCPU-hours."]}}